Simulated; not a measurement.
{"series": "C2H2* → CHC* + H* on NiSi(111)", "what_changes": "the layer that covers the face", "about": "These values are gathered from the members' own records, and the series may have further members that aren't given here. A pair of members is compared in the methods that have both. The methods disagree on it if two put it in opposite orders, each by more than any stated margin, and it's otherwise too close to tell if one is within that margin. Signs are counted likewise. A percentage is null where the mean size is within the margin. Agreement between methods doesn't show that they're right.", "quantities": [{"quantity": "the top above the free molecule, in eV", "methods_and_checks": ["Plane-wave PAW DFT. rev-vdW-DF2 made the structures and vibrations, from starts that learned potentials proposed, and r²SCAN+rVV10, optB88-vdW and RPBE are single points on those structures. optB88-vdW is close kin to rev-vdW-DF2, so their agreement shows little. RPBE has no dispersion, so it binds large fragments too weakly, to the slab and to each other. A star marks what is adsorbed. Energies are electronic, with no zero-point energy unless they say so. PET-MAD ran with D3 dispersion. A covered cell keeps its whole layer, and no barrier to getting through that is counted. Against 15 barriers of small molecules on Ru, Rh, Ir and NiAl, derived from measurements (three are those of functionals that match molecular beams, one of them RPBE), the mean absolute error was 0.41 eV (46% of the mean size) in rev-vdW-DF2, 0.50 (55%) in r²SCAN+rVV10, 0.35 (39%) in optB88-vdW and 0.16 (18%) in RPBE. On average rev-vdW-DF2 put the 7 from the gas 0.56 eV (77%) too low, the 5 splittings on the surface 0.29 eV (31%) too low and the 3 recombinations 0.28 eV (22%) too high. In rev-vdW-DF2, 29 differences between them of over 0.2 eV (0.87 on average) were 58% off, and 86% had the right sign. So rev-vdW-DF2 missed our pass mark (0.2 eV and 25%, with differences under 50% off and 85% right in sign). RPBE met it. Trends between faces are barely tested. No measured case had a halogen, a precursor or a large ligand, or was on Mo or a silicide. That check is of clean faces. Among spectators only two values were checked, water's binding among O on Ru and CO's barrier to burning among O on Rh (with 0.44 of a layer, against the measured 0.5), and the mean absolute error was 0.18 eV (20% of the mean size) in rev-vdW-DF2, 0.33 (37%) in r²SCAN+rVV10, 0.18 (21%) in optB88-vdW and 0.27 (30%) in RPBE. These are too few for a pass."], "members": [{"member": "none", "rev-vdW-DF2": -0.96, "r²SCAN+rVV10": -1.19, "optB88-vdW": -0.82, "RPBE": -0.17}, {"member": "Si*, 15 in the cell, or 13.0 a nm²", "rev-vdW-DF2": -0.92, "r²SCAN+rVV10": -0.99, "optB88-vdW": -0.83, "RPBE": -0.04}], "agreement": {"margin": 0.05, "all methods but RPBE": {"on_each_member's_sign": {"agree": 2, "disagree": 0}, "on_each_pair's_order": {"agree": 0, "disagree": 0, "too_close_to_tell": 1}}, "all methods": {"on_each_member's_sign": {"agree": 1, "disagree": 0, "too_close_to_tell": 1}, "on_each_pair's_order": {"agree": 0, "disagree": 0, "too_close_to_tell": 1}}, "r²SCAN+rVV10 against rev-vdW-DF2": {"on_each_member's_sign": {"agree": 2, "disagree": 0}, "on_each_pair's_order": {"agree": 0, "disagree": 0, "too_close_to_tell": 1}, "mean_difference": -0.15, "mean_absolute_difference_as_percent_of_the_mean_size": 16.0, "mean_absolute_difference_in_changes_between_members_as_percent_of_their_mean_size": null}, "optB88-vdW against rev-vdW-DF2": {"on_each_member's_sign": {"agree": 2, "disagree": 0}, "on_each_pair's_order": {"agree": 0, "disagree": 0, "too_close_to_tell": 1}, "mean_difference": 0.115, "mean_absolute_difference_as_percent_of_the_mean_size": 12.2, "mean_absolute_difference_in_changes_between_members_as_percent_of_their_mean_size": null}, "RPBE against rev-vdW-DF2": {"on_each_member's_sign": {"agree": 1, "disagree": 0, "too_close_to_tell": 1}, "on_each_pair's_order": {"agree": 0, "disagree": 0, "too_close_to_tell": 1}, "mean_difference": 0.835, "mean_absolute_difference_as_percent_of_the_mean_size": 88.8, "mean_absolute_difference_in_changes_between_members_as_percent_of_their_mean_size": null}}}]}